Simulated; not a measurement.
{"formula": "Y2ZrCo2", "space_group": "Immm", "property": "altermagnetism and spin splitting", "method": {"name": "r²SCAN", "program": "dft", "known_error": "Its classing of a given order agreed with a second analysis for all 137 antiferromagnets in our tests, so it is as sure as the calculated order and structure."}, "notes": ["The remaining notes are on the crystal's structure and ground state.", "r²SCAN puts the magnetic metals Cr, Fe and Co too low in energy beside many of their compounds, so one that has been made can seem unstable, most of all where that element is among its competing phases.", "r²SCAN can give a metal moments that are too large, or that the real one lacks, and can choose the wrong order."], "caution": "The crystal's structure or ground state is in some doubt; see the notes after the results.", "values": {"is_altermagnet": false, "largest_spin_moment_within_a_sphere_μB": 0.8}, "structure": {"cell": {"a": 3.765, "b": 5.783, "c": 9.509}, "sites": [["Y", "4i", 0, 0, 0.3005], ["Zr", "2b", 0, 0.5, 0.5], ["Co", "4g", 0, 0.3031, 0]], "relaxed_in": "r²SCAN", "starting_structure": "a calculated one from the Alexandria database"}, "ground_state": {"method": "r²SCAN", "program": "dft", "energy_above_hull_meV_per_atom": 101, "magnetic_order": "antiferromagnetic"}, "notes_on_the_results": {"notes": ["In the calculated order, spins are parallel out to 2.28 Å, and opposed in all of the Co–Co pairs at 3.51 Å and in none at 3.76 Å. The real crystal's pattern can be another.", "It isn't an altermagnet, since a translation takes one spin's atoms to the other's, which makes the two spins' bands the same at every k-point. None of the orders that were searched is one.", "The remaining notes are on the crystal's structure and ground state.", "In its magnetic order, a distortion strains the crystal by up to 0.3% and shifts atoms by up to 0.02 Å, which is averaged out in the structure that is given."]}}